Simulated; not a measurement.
{"formula": "Cs2ThSnTe4", "space_group": "P2/m", "property": "electric field gradients and quadrupole couplings", "method": {"name": "r²SCAN+rVV10", "program": "dft", "known_error": "In our tests on 74 crystals, 83 quadrupole couplings of various elements lay typically 10% from the measured ones, and within 25% four times in five, though small ones can be far off."}, "notes": ["The gradients are for atoms at rest. Vzz is the tensor's principal value of largest size. A coupling is the size of eQVzz/h, for the isotope's tabulated quadrupole moment Q (Stone, IAEA, INDC(NDS)-0833, 2021). A site's number counts its element's sites in the structure's order.", "Spin–orbit coupling is left out, which can move the gradients at and beside Th, Sn and Te. In our tests it moved some heavy elements' by next to nothing, and Bi's in Bi₂Se₃ by over half.", "We haven't compared a gradient at Th with measurement, so the known error doesn't cover it.", "The remaining notes are on the crystal's structure and ground state.", "Without spin–orbit coupling, a narrow gap in r²SCAN+rVV10 of a compound of Sb, Te, Hg or Tl can be too wide as well as too narrow."], "values": {"sites": {"Cs1": {"Vzz_1e21_V_per_m2": -9.2, "asymmetry": 0.12, "Vzz_axis": "at 46° to its shortest bond (to Te)", "isotope": "133Cs", "quadrupole_coupling_size_MHz": 0.763, "highest_NQR_line_MHz": 0.163}, "Cs2": {"Vzz_1e21_V_per_m2": -8.47, "asymmetry": 0.23, "Vzz_axis": "at 47° to its shortest bond (to Te)", "isotope": "133Cs", "quadrupole_coupling_size_MHz": 0.702, "highest_NQR_line_MHz": 0.15}, "Th": {"Vzz_1e21_V_per_m2": -13.9, "asymmetry": 0.67, "isotope": "229Th", "quadrupole_coupling_size_MHz": 1048, "highest_NQR_line_MHz": 293}, "Sn": {"Vzz_1e21_V_per_m2": 3.54, "asymmetry": 0.03}, "Te1": {"Vzz_1e21_V_per_m2": 8.99, "asymmetry": 0.2}, "Te2": {"Vzz_1e21_V_per_m2": -14.1, "asymmetry": 0.04}}}, "structure": {"cell": {"a": 8.107, "b": 4.642, "c": 9.148, "beta": 106.56}, "sites": [["Cs", "1a", 0, 0, 0], ["Cs", "1e", 0.5, 0.5, 0], ["Th", "1f", 0, 0.5, 0.5], ["Sn", "1g", 0.5, 0, 0.5], ["Te", "2m", 0.227, 0, 0.6936], ["Te", "2n", 0.2599, 0.5, 0.3072]], "relaxed_in": "r²SCAN+rVV10", "starting_structure": "a calculated one from the Alexandria database"}, "ground_state": {"method": "r²SCAN+rVV10", "program": "dft", "energy_above_hull_meV_per_atom": 4, "magnetic_order": "none"}, "run_times": {"this_property": ["r²SCAN+rVV10 single point with electric field gradients (8 atoms, 120 k-points): 24 s on 4 vCPUs (Intel Xeon)."]}}